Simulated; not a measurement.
{"formula": "Y4Te3S4", "space_group": "C2/m", "property": "large polarons", "method": {"name": "r²SCAN+rVV10, by Fröhlich's model and Feynman's solution of it, from the band masses, the Born charges and the vibrations at Γ, with the response to a field in r²SCAN", "program": "dft", "known_error": "In our tests on six simple semiconductors and halides, the electrons' coupling lay within 20% of the value that follows from measurements in five (listed by Devreese, arXiv:cond-mat/0004497) and was half of it in CuCl (whose measured phonon we took from memory), and holes, edges of d or f bands and compounds of Pb, Bi or Po weren't tested."}, "notes": ["Spin–orbit coupling is left out. Where an edge is made of the levels of Te, other than s levels, it can change that carrier's mass severalfold, and the other values change with the mass.", "Masses are in electron masses, at the polar phonons' energy from each band edge, and α is the Fröhlich coupling. The model leaves out short-range forces, which can trap a carrier whatever its α.", "Here k is in the reciprocal vectors of the cell that is given.", "The remaining notes are on the crystal's structure and ground state.", "The gap in r²SCAN+rVV10 is typically 20 to 30% too narrow, by our tests."], "caution": "Some of these results are doubtful; see the notes after them.", "values": {"electron_frohlich_coupling": null, "electron_polaron_binding_meV": null, "electron_polaron_mass_m_e": null, "hole_frohlich_coupling": null, "hole_polaron_binding_meV": null, "hole_polaron_mass_m_e": null, "mean_longitudinal_polar_phonon_meV": null}, "structure": {"cell": {"a": 6.714, "b": 13.805, "c": 6.7, "beta": 103.14}, "sites": [["Y", "8j", 0.2397, 0.3392, 0.7442], ["Te", "2a", 0, 0, 0], ["Te", "4i", 0.3674, 0, 0.6345], ["S", "4g", 0, 0.2826, 0], ["S", "4h", 0, 0.2115, 0.5]], "relaxed_in": "r²SCAN+rVV10", "starting_structure": "a calculated one, made by putting other elements into a structure from the Materials Project or the Crystallography Open Database and relaxing it with the learned potential PET-OMat"}, "ground_state": {"method": "r²SCAN+rVV10", "program": "dft", "energy_above_hull_meV_per_atom": 0, "magnetic_order": "none"}, "notes_on_the_results": {"notes": ["A polar vibration is so soft that the coupling depends on small errors in the forces. The lowest polar one lies at 3 cm⁻¹, and its kinetic energy is 92% Te. Adding (2.5 meV)² to the square of each vibration's energy changes the coupling by more than our limit of 8%.", "ε∞ is 7.61 and ε₀ is too large to be sure of, and 1/ε∞ − 1/ε₀, as a mean over directions, is 0.117. The longitudinal polar modes that screen most lie between 1 and 38 meV. One mean stands for them only roughly. Of all this, only ε∞ counts as a value.", "Electrons, at the zone-boundary point k = (0, 0, 0.5): the conductivity mass is 0.36, and α uses ⟨√m⟩² = 0.60. Summed over the polar modes, α is 4.21, and with a mean phonon of 9 meV the length √(ħ/2mω) is 26.0 Å. The polaron is bound by 42.2 meV, and its mass is 8.2. With the band's anisotropy, the coupling is taken to add to the polaron's mass as α = 7.56 would in a round band. By direction and band, the masses run from about 0.14 to 2.5 or more, so one mass stands for them only roughly. The polaron's mass is unsure, since at so strong a coupling it rises steeply with any error in α, and the carrier may trap itself. Another valley at a point near k = (0.55, 0.06, 0.05), 0.09 eV further from the gap, is left out. None of these numbers for the electrons counts as a value, since they rest on that soft vibration.", "Holes, at the zone-boundary point k = (0.5, 0.5, 0): the conductivity mass is 0.55, and α uses ⟨√m⟩² = 0.59. Summed over the polar modes, α is 4.45, and with a mean phonon of 9 meV the length √(ħ/2mω) is 27.2 Å. The polaron is bound by 41.7 meV, and its mass is 2.0. By direction and band, the masses run from about 0.34 to 1.0 or more, so one mass stands for them only roughly. None of these numbers for the holes counts as a value, since they rest on that soft vibration, and since in r²SCAN+rVV10 another valley at a point near k = (0, 0.39, 0.5), or a flat stretch of the band, lies within 0.05 eV of their edge, and the model leaves that out.", "The lowest vibration at Γ, at 3 cm⁻¹, is too near zero to tell whether the crystal would distort."]}, "run_times": {"this_property": ["r²SCAN+rVV10 finite-difference Γ-point phonons with their ground state (11 atoms, 60 k-points): 68 s on 16 vCPUs (AMD EPYC).", "r²SCAN DFPT permittivity and Born charges with their ground state (11 atoms, 60 k-points, 480-point k-mesh for the density and further k-points of its own for the field's response): 2.6 min on 16 vCPUs (AMD EPYC).", "r²SCAN+rVV10 single point with band energies, 2 runs (11 atoms, 36 k-points): 10 s (bands at 105 k-points) and 17 s (bands at 189 k-points) on 16 vCPUs.", "r²SCAN+rVV10 single point with band energies, 5 runs (11 atoms, 36 k-points): from 10 s (bands at 1 k-point) to 18 s (bands at 30 k-points) on 4 vCPUs, summing to 64 s.", "Together these used 71 vCPU-minutes."]}}